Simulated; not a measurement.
{"formula": "Zr2Cu2Sn", "space_group": "Cmmm", "property": "electric field gradients and quadrupole couplings", "method": {"name": "r²SCAN", "program": "dft", "known_error": "In our tests on 74 crystals, 83 quadrupole couplings of various elements lay typically 10% from the measured ones, and within 25% four times in five, though small ones can be far off."}, "notes": ["The gradients are for atoms at rest. Vzz is the tensor's principal value of largest size. A coupling is the size of eQVzz/h, for the isotope's tabulated quadrupole moment Q (Stone, IAEA, INDC(NDS)-0833, 2021).", "Spin–orbit coupling is left out, which can move the gradients at and beside Sn. In our tests it moved some heavy elements' by next to nothing, and Bi's in Bi₂Se₃ by over half."], "caution": "Some of these results are doubtful; see the notes after them.", "values": {"sites": {"Zr": {"Vzz_1e21_V_per_m2": -3.97, "asymmetry": 0.75, "isotope": "91Zr", "quadrupole_coupling_size_MHz": 16.9, "highest_NQR_line_MHz": 4.66}, "Cu": {"Vzz_1e21_V_per_m2": -4.15, "asymmetry": 0.89, "Vzz_axis": "along a", "isotope": "63Cu", "quadrupole_coupling_size_MHz": 22.1, "highest_NQR_line_MHz": 12.4}, "Sn": {"Vzz_1e21_V_per_m2": 16.1, "asymmetry": 0.02}}}, "structure": {"cell": {"a": 4.22, "b": 13.18, "c": 3.23}, "sites": [["Zr", "4i", 0, 0.1298, 0], ["Cu", "4j", 0, 0.2992, 0.5], ["Sn", "2c", 0.5, 0, 0.5]], "relaxed_in": "r²SCAN", "starting_structure": "a calculated one from the Alexandria database"}, "ground_state": {"method": "r²SCAN", "program": "dft", "energy_above_hull_meV_per_atom": 65, "magnetic_order": "none"}, "notes_on_the_results": {"notes": ["By Löwdin's projections, Cu's d orbitals hold 9.65 electrons, and dxy + dx²−y² − (dxz + dyz)/2 − dz² is +0.01, with z along the axis of Vzz. These counts move charge from anions to cations, so they compare only between sites with like neighbours, and to about 0.03 electron. A positive imbalance makes Vzz more positive, but uneven p orbitals, which aren't counted, often outweigh it.", "At Zr and Sn, a coarser mesh of k-points may change the gradient by up to a quarter, or by 0.04 × 10²¹ V/m² where it is small.", "Where the asymmetry is near 1, Vzz's sign and axis say little."]}, "run_times": {"this_property": ["r²SCAN single point with electric field gradients (5 atoms, 4,410 k-points): 19 s on 16 vCPUs (AMD EPYC).", "r²SCAN single point with electric field gradients (5 atoms, 1,950 k-points): 25 s on 4 vCPUs (AMD EPYC).", "r²SCAN single point (5 atoms, 960 k-points): 18 s on 4 vCPUs (AMD EPYC).", "Together these used 7.9 vCPU-minutes."]}}